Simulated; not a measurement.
{"formula": "Rb2MnBr4", "space_group": "I4/mmm", "property": "band gap", "method": {"name": "HSE06, without phonons or spin–orbit coupling", "program": "dft", "known_error": "We have no test on such salts of divalent manganese, and in our tests on ten ionic halides without moments, to which it gave 4 to 6 eV, HSE06 was 1.1 to 2.6 eV narrower than the measured band gap."}, "notes": ["Whether the gap is direct is judged in the zone of the magnetic cell, which is twice as large as the crystal's primitive cell and folds its bands.", "Excitations within a partly filled d shell can absorb light far below this gap.", "The remaining notes are on the crystal's structure and ground state.", "r²SCAN+U+rVV10 can choose the wrong magnetic order, or give one to a crystal that really has none."], "structure": {"cell": {"a": 5.307, "c": 16.857}, "sites": [["Rb", "4e", 0, 0, 0.3596], ["Mn", "2a", 0, 0, 0], ["Br", "4c", 0, 0.5, 0], ["Br", "4e", 0, 0, 0.1596]], "relaxed_in": "r²SCAN+U+rVV10 (U = 1.7 eV on Mn)", "starting_structure": "a calculated one from the Materials Project"}, "values": {"band_gap_eV": 4.62, "gap_type": "indirect", "least_direct_gap_eV": 4.98, "sizes_of_the_largest_moments_within_atomic_spheres_μB": {"Mn": 4.51}}, "ground_state": {"method": "r²SCAN+U+rVV10", "program": "dft", "energy_above_hull_meV_per_atom": 10, "band_gap_eV": 3.99, "magnetic_order": "antiferromagnetic"}, "run_times": {"this_property": ["HSE06 single point with band energies (14 atoms, 3×3×3 k-mesh, bands at 7 k-points, spin-polarised): 39 s on 16 vCPUs (AMD EPYC)."]}}